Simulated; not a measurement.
{"formula": "Ra2Eu(BO3)2", "space_group": "C2/m", "property": "band gap", "method": {"name": "HSE06, without phonons or spin–orbit coupling", "program": "our DFT code", "known_error": "In our tests on three rock-salt chalcogenides of divalent europium, HSE06's gap was 1 to 1.5 eV narrower than the measured one, and we have no test on its other compounds."}, "notes": ["The least direct gap is taken within one spin.", "With divalent europium this gap depends on the code: VASP's is usually about 0.3 eV narrower than our DFT code's.", "HSE06 with spin–orbit coupling isn't set up here for magnets.", "Spin–orbit coupling, which is left out, may change this gap.", "Coordinates of k are in the reciprocal axes of the conventional cell.", "The remaining notes are on the crystal's structure and ground state.", "Nearly all the compounds of Ra from which the hull is built are copies of like elements' compounds, so a missing competing phase is likelier than usual.", "r²SCAN can make the volume of a compound of divalent Eu 5% too small.", "r²SCAN can choose the wrong magnetic order in a metal."], "caution": "The crystal's structure or ground state is in some doubt; see the notes after the results.", "structure": {"cell": {"a": 10.032, "b": 5.581, "c": 6.982, "beta": 119.96}, "sites": [["Ra", "4i", 0.2103, 0, 0.6859], ["Eu", "2a", 0, 0, 0], ["B", "4i", 0.4403, 0, 0.2483], ["O", "4i", 0.2839, 0, 0.1738], ["O", "8j", 0.0189, 0.2852, 0.2804]], "relaxed_in": "r²SCAN", "starting_structure": "a guess, made by putting other elements into another crystal's structure, with its cell estimated from like compounds, by learned potentials and a fit to DFT's volumes"}, "values": {"band_gap_eV": 1.71, "gap_type": "indirect, but nearly direct", "valence_top_at": "zone-boundary point k = (1, 0, −0.5)", "conduction_bottom_at": "Γ", "least_direct_gap_eV": 1.73, "least_direct_gap_at": "Γ", "band_gap_with_spin_orbit_eV": null}, "ground_state": {"method": "r²SCAN", "program": "our DFT code", "energy_above_hull_meV_per_atom": 0, "band_gap_eV": 0.0, "band_gap_with_spin_orbit_eV": 0.0, "magnetic_order": "ferromagnetic", "kind_of_order_is_decided_in_this_method": false}, "notes_on_the_results": {"notes": ["Both edges belong to the majority spin.", "The structure was relaxed as a metal's, since r²SCAN leaves it no gap.", "The remaining notes are on the crystal's structure and ground state.", "The magnetic order is undecided, since the lowest states are too close to rank with confidence.", "r²SCAN puts europium's filled 4f states too high, which often closes a gap, and then makes its magnetic order unreliable. In that functional the crystal's electrons nearly fill whole bands, so the real one may well be a semiconductor.", "Spin–orbit coupling takes the ground state's density of states at the Fermi level from 0.04 to 0.00 per eV per atom."]}, "run_times": {"this_property": ["Our DFT code, HSE06 single point with band energies (11 atoms, 100 k-points, bands at 5 k-points, spin-polarised): 63 s on 32 vCPUs (Intel Xeon)."]}}